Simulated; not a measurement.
{"formula": "Ca2N", "space_group": "R-3m", "property": "the elastic constants, and the bulk, shear and Young's moduli", "method": {"name": "small strains, starting from the crystal as relaxed in r²SCAN", "program": "our DFT code", "run_in": "r²SCAN", "as_run": ["Our DFT code strained the relaxed crystal, in r²SCAN."], "by_quantity": ["bulk modulus: r²SCAN, Hill's mean"], "in_general": "The cell is strained slightly along each independent direction, its atoms are relaxed, and the elastic constants are read from the stresses, in the ground state's own method and magnetic order. The moduli are Hill's means for a dense polycrystal at 0 K. They say how a perfect crystal gives at first, and nothing of when it yields or breaks. Our DFT code, VASP or ABINIT gives the forces and stresses, and our own scripts fit the constants to them. Outside our DFT code they also relax the atoms, and they correct VASP's stress for its cutoff."}, "notes": ["Our DFT code strained the relaxed crystal, in r²SCAN."], "caution": "Some of these results are doubtful; see the notes after them.", "structure": {"cell": {"a": 3.59, "c": 19.322}, "sites": [["Ca", "6c", 0, 0, 0.2689], ["N", "3a", 0, 0, 0]], "relaxed_in": "r²SCAN", "starting_structure": "a measured one from the Crystallography Open Database"}, "values": {"bulk_modulus_in_GPa": 36, "shear_modulus_in_GPa": 16, "Young's_modulus_in_GPa": 41}, "notes_on_the_results": {"notes": ["Elastic constants in GPa (atoms relaxed under strains of about 2%, x along a and y in the plane of a and b): C₁₁ = 107, C₁₂ = 29.4, C₁₃ = 5.3, C₃₃ = 57.6, C₄₄ = 3.3, C₁₄ = −1.3.", "A polycrystal, by Hill's mean: bulk modulus 36.5 GPa, shear modulus 15.8 GPa, Young's modulus 41.5 GPa, Poisson's ratio 0.31. The crystal is so anisotropic that the mean is only a rough guide, since Reuss's and Voigt's bounds put the shear modulus between 7.1 and 24.5 GPa."]}, "run_times": {"this_calculation": ["Our DFT code, r²SCAN relaxation in a fixed cell for the elastic constants, 4 runs (3 atoms, 21×21×21 k-mesh): from 40 s (3 steps) to 59 s (5 steps) on 16 vCPUs (AMD EPYC), summing to 3.4 min."]}}